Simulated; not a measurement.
{"formula": "Ba2Au7Zn12", "space_group": "P-6", "property": "plasma frequency and Fermi velocity", "method": {"name": "r²SCAN", "program": "The DFT code and BoltzTraP2 26.3.1", "known_error": "In our tests on 28 metals, its plasma frequencies missed the measured ones by 13% in the median and were mostly too high, most of all in the magnets Fe and FeSn, at 1.7 and 2.6 times the measured."}, "notes": ["BoltzTraP2 interpolated the bands from 1232 irreducible k-points. The sums over the Fermi surface are at 300 K, without spin–orbit coupling. The plasma frequency is Drude's, unscreened. All electrons are taken to have one mean free path λ, which isn't calculated. Correlations that make electrons heavier are left out."], "values": {"plasma_frequency_eV": 4.12, "rms_fermi_velocity_1e5_m_per_s": 6.88, "resistivity_times_mean_free_path_1e-16_ohm_m2": 21.7, "lowest_plasma_frequency_eV": 3.08, "highest_plasma_frequency_eV": 5.66, "resistivity_times_mean_free_path_along_best_axis_1e-16_ohm_m2": 11.8, "resistivity_times_mean_free_path_along_worst_axis_1e-16_ohm_m2": 37.0}, "structure": {"cell": {"a": 10.149, "c": 4.377}, "sites": [["Ba", "1a", 0, 0, 0], ["Ba", "1d", "1/3", "2/3", 0.5], ["Au", "1e", "2/3", "1/3", 0], ["Au", "3j", 0.0213, 0.456, 0], ["Au", "3k", 0.2556, 0.2508, 0.5], ["Zn", "3j", 0.149, 0.7636, 0], ["Zn", "3j", 0.379, 0.2142, 0], ["Zn", "3k", 0.0112, 0.2876, 0.5], ["Zn", "3k", 0.5631, 0.4189, 0.5]], "relaxed_in": "r²SCAN", "starting_structure": "a calculated one from the Alexandria database"}, "ground_state": {"method": "r²SCAN", "program": "dft", "energy_above_hull_meV_per_atom": 44, "magnetic_order": "none"}, "notes_on_the_results": {"notes": ["The plasma frequency is 3.08 eV in the ab plane and 5.66 along c, with a root mean square of 4.12. On their own k-mesh, these sums have 0.26 states per eV and atom at the Fermi level.", "The resistivity times λ is 37.0 × 10⁻¹⁶ Ω m² in the ab plane and 11.8 along c, with a harmonic mean of 21.7."]}, "run_times": {"this_property": ["r²SCAN single point with band energies, 10 runs (21 atoms, 144 k-points): from 30 s (bands at 30 k-points) to 5.4 min (bands at 464 k-points) on 16 vCPUs (Intel Xeon), summing to 29 min.", "BoltzTraP2, band interpolation and Boltzmann transport, 5 runs (21 atoms, 10 bands): from 4 s (30 irreducible k-points) to 15 s (1,232 irreducible k-points) on 4 vCPUs (AMD EPYC), summing to 35 s.", "Together these used 7.8 vCPU-hours."]}}